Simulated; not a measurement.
{"formula": "YCl3", "space_group": "C2/m", "property": "lattice thermal conductivity", "of": {"temperature_K": 600}, "method": {"name": "the phonons' Boltzmann equation with three-phonon, four-phonon and isotope scattering, and wave-like tunnelling between branches, on forces from r²SCAN+rVV10", "program": "The DFT code, phono3py 4.13 and FourPhonon 1.3, with our own scripts for the force constants", "known_error": "In our tests near 300 K, some in PBEsol, crystals that were too anharmonic for this method or had imaginary modes came out at 0.3 to 4 times the measured value."}, "notes": ["An element's sites are numbered in the order in which the structure lists them.", "Wavevectors q are in the reciprocal axes of the conventional cell. After ≡ comes the shortest equivalent one.", "The remaining notes are on the crystal's structure and ground state.", "A real form can lie above another if it is made at high pressure or temperature. DFT can also misrank two forms, as r²SCAN puts rutile above anatase, and hcp Co above bcc.", "The gap of a halide in r²SCAN+rVV10 is typically 25 to 35% too narrow, by our tests."], "caution": "Some of these results are doubtful; see the notes after them.", "structure": {"cell": {"a": 6.855, "b": 11.826, "c": 6.332, "beta": 110.98}, "sites": [["Y", "4g", 0, 0.1663, 0], ["Cl", "4i", 0.22, 0, 0.2527], ["Cl", "8j", 0.2408, 0.178, 0.755]], "relaxed_in": "r²SCAN+rVV10", "starting_structure": "a measured one from the Crystallography Open Database"}, "values": {"conductivity_W_per_m_K": null}, "ground_state": {"method": "r²SCAN+rVV10", "program": "dft", "energy_above_hull_meV_per_atom": 29, "magnetic_order": "none"}, "notes_on_the_results": {"notes": ["The conductivity isn't settled, since in displacements as large as thermal motion's at 600 K the cubic forces are 30.5% of the harmonic ones, and we trust force constants of the lattice at rest only up to 30%. The fitted force constants give no imaginary phonon.", "Its phonons' widths are on average 10.4% of their frequencies, where we trust this perturbation theory only up to 8%. Without four-phonon scattering, whose calculated rates are unsure once they are so high, the mean width would be 4.8%. Much of the heat would pass by tunnelling between modes, which this method overestimates in a crystal of weakly bound layers, chains or molecules. The solution itself came to 0.57 W/(m K), as a mean over directions. That and the figures below may be far off, and count as no values. In our tests, crystals that were too anharmonic mostly came out at 0.4 to 0.9 times their measured conductivities, but CuI at 4 times. The force constants were fitted to the forces in 178 randomly displaced supercells, with Born charges found by perturbation theory with r²SCAN.", "By direction, the solution came to 0.71 W/(m K) along a, 0.69 along b and 0.36 along c, and its principal values are 0.30, 0.69 and 0.71. The lowest lies 1° from the normal to a and b. The lowest isn't settled, since much of it is tunnelling between modes, which this method overestimates across weakly bound layers or chains.", "The heat capacity is 1.36 MJ/(m³ K). In displacements as large as classical thermal motion's, the cubic forces are 31% of the harmonic ones. The strongest bonds set that figure, which says little of a loosely held atom. Over all the modes, most of which carry little heat, the phonons' widths are on average 10.4% of their frequencies, and would be 4.8% without four-phonon scattering. Four-phonon collisions make 41% of the scattering of those that carry the heat.", "Half of the heat is carried by phonons below 33 cm⁻¹, and nine tenths below 107, in a spectrum that reaches 313 and whose widest gap runs from 142 to 204. Half is carried by free paths of over 3.9 nm, in modes that hold 1.7% of the heat capacity. Half is carried by phonons that are faster than 1.7 km/s, and half by those that live longer than 2.3 ps. These medians follow whichever modes still carry the heat, so more scattering can raise them.", "By frequency, in steps of 25 cm⁻¹ from zero, the shares of the heat are 35, 35, 10, 8, 4, 1, 0, 0, 1 and 1%, with 5% above 250. By branch, counted from the lowest at each wavevector, the first 6 carry 19, 18, 33, 6, 2 and 2%, and the other 18 together 21%.", "These are the 8 modes with the largest shares of the heat on this mesh of 1,210 wavevectors, each with its number of equivalent wavevectors, its frequency, speed and lifetime, and their joint share: branch 3 at q = (0, 1/5, 0), ×2, 19 cm⁻¹, 3.3 km/s, 17 ps, 3.1%; branch 3 at q = (1/11, 1/5, 0), ×4, 23 cm⁻¹, 3.1 km/s, 12 ps, 2.9%; branch 3 at q = (1/11, 0, 0), ×2, 15 cm⁻¹, 3.2 km/s, 19 ps, 2.4%; branch 3 at q = (1/11, 1/5, −1/11), ×4, 24 cm⁻¹, 3.0 km/s, 8.6 ps, 2.0%; branch 3 at q = (0, 1/5, 1/11), ×4, 21 cm⁻¹, 3.0 km/s, 6.5 ps, 1.5%; branch 3 at q = (1/11, 0, −1/11), ×2, 16 cm⁻¹, 3.0 km/s, 12 ps, 1.5%; branch 3 at q = (2/11, 1/5, −1/11), ×4, 34 cm⁻¹, 3.1 km/s, 6.3 ps, 1.2%; branch 3 at q = (2/11, 1/5, 0), ×4, 34 cm⁻¹, 3.1 km/s, 6.0 ps, 1.1%. The modes nearest Γ also stand for the longer waves that the mesh misses, so their shares, and those of the lowest frequencies, depend on the mesh. The four-phonon rates are sampled at random, so the lifetime and share of a mode that is scattered mostly that way can be far off.", "It would be 53% higher without four-phonon scattering, the same with one isotope of each element, and the same by relaxation times, which treat every collision as resisting the flow. Tunnelling between modes gives 37% of it, or 0.21 W/(m K), which is left out of the shares of the heat above. Our own correction for the longest sound waves, which phono3py's mesh samples poorly, gives 6% of the conductivity. In grains of 100 nm, whose walls scatter every phonon, it is 0.53 W/(m K), or 93% as much. That includes 0.21 W/(m K) of tunnelling, which was calculated again with the walls' scattering added to the modes' widths. Of the heat in those grains, tunnelling aside, half is carried below 34 cm⁻¹ and nine tenths below 111, and the lowest three branches carry 67%. Tunnelling isn't calculated again for the mean values without four-phonon scattering and with one isotope of each element, but is held at 0.21 W/(m K).", "By the fitted force constants, the lowest optical mode at Γ is 52 cm⁻¹, with 61% of its kinetic energy on Y and 39% on Cl (31% on Cl2); and the lowest mode of the waves that double the cell, at the zone-boundary point q = (1, 0, 0) ≡ (0, 1, 0), is 15 cm⁻¹, with 62% of its kinetic energy on Cl (56% on Cl2) and 38% on Y. Under 40 cm⁻¹ the fit can be off by tens of cm⁻¹, and can hide a weak instability. A mode can be low because its atoms are heavy, so these shares needn't show which atom is held most loosely.", "At 600 K its phonons are strongly damped. Heat then also shifts their frequencies, which is left out, and can change the value by a third or more.", "In its harmonic spectrum, by frozen waves, a mode at Γ or on the zone's boundary is too soft, beside the calculation's noise, to be sure of its frequency or that it's real.", "The remaining notes are on the crystal's structure and ground state.", "The crystal lies 29 meV per atom above another structure of this formula, one from our own calculations in space group Cmcm."]}, "run_times": {"this_property": ["Drawing of randomly displaced supercells: 1 s on 4 vCPUs (AMD EPYC).", "r²SCAN+rVV10 single point, 76 runs: from 6 s (40 atoms, 4 k-points) to 13 s (40 atoms, 9 k-points) on 16 vCPUs (AMD EPYC), summing to 10 min.", "r²SCAN+rVV10 single point, 106 runs: from 8 s (24 atoms, 4 k-points) to 17 s (40 atoms, 2 k-points) on 4 vCPUs (AMD EPYC), summing to 22 min.", "r²SCAN DFPT permittivity and Born charges with their ground state (8 atoms, 36 k-points, further k-points of its own for the field's response): 9 s on 16 vCPUs (AMD EPYC).", "phono3py and FourPhonon, phonon Boltzmann transport with three-phonon scattering and randomly sampled four-phonon processes, after a fit of force constants to given forces (8 atoms, 1,210 three-phonon q-points): 5.9 min on 16 vCPUs (AMD EPYC).", "Together these used 5.8 vCPU-hours."]}}